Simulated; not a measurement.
{"formula": "K2TlRhBr6", "space_group": "R-3", "property": "relaxed structure and formation energy", "method": {"name": "r²SCAN+rVV10", "program": "our DFT code"}, "notes": ["A learned potential took the relaxation's first steps, and DFT finished it. No distortion of lower symmetry was looked for, except any that an order of spins or orbitals brings, so the crystal may be unstable against one.", "The values with spin–orbit coupling rest on a further run, with no atom moved. All the others leave it out. In our tests on six compounds, our DFT code and VASP differed by 0.01 eV per atom on average in the coupling's effect on the formation energy.", "The hull is built from a list of measured and predicted phases of these elements, in the same method. Most of those were relaxed by a learned potential and then loosely by DFT, which in a few left the potential's cell as it was.", "In our tests the cohesive energies of 22 transition metals missed by 0.4 eV per atom on average, and a compound carries its elements' errors in proportion.", "Without spin–orbit coupling, which lowers free atoms of Tl, Pb, Bi and Po, the cohesive energy is too high.", "The formation energy is relative to bcc K, hcp Tl, fcc Rh and solid Br₂.", "Our list of phases has no other structure of this formula, so none was compared.", "In our tests on compounds of Rh, Ir, Pd, Pt or Au with oxygen or a halogen, the gap in r²SCAN+rVV10 was typically 30 to 50% narrower than HSE06's, which may itself be too wide.", "With spin–orbit coupling a gap in r²SCAN+rVV10 is usually too narrow, so it needn't be nearer the real one than the gap without."], "values": {"formation_energy_eV_per_atom": -1.168, "energy_above_hull_meV_per_atom": 43, "cohesive_energy_eV_per_atom": 3.06, "band_gap_eV": 1.53, "gap_is_direct": false, "least_direct_gap_eV": 1.63, "density_g_per_cm3": 4.5, "volume_Å3_per_atom": 31.9, "magnetic_order": "none", "formation_energy_with_spin_orbit_eV_per_atom": -1.15, "band_gap_with_spin_orbit_eV": 1.39, "least_direct_gap_with_spin_orbit_eV": 1.55, "dimensions_of_bonding": 3, "is_polar": false, "nearest_neighbours_Å": {"Rh–Br": 2.5, "Tl–Br": 3.13, "K–Br": 3.3}, "neighbours": {"K": "9 Br (3 at 3.30, 3 at 3.46 and 3 at 4.11 Å) [3 more Br at 4.69 Å]", "Tl": "6 Br at 3.13 Å [TlBr₆ octahedron, angles 81 to 99°]", "Rh": "6 Br at 2.50 Å [RhBr₆ octahedron]", "Br": "1 Rh at 2.50 Å, 1 Tl at 3.13 Å and 3 K (1 at 3.30, 1 at 3.46 and 1 at 4.11 Å)"}, "lowest_mixture_of_other_formulas": [{"formula": "Tl3Rh2Br9", "space_group": "P6_3/mmc", "share_of_atoms": 0.467, "formation_energy_eV_per_atom": -0.737, "structure_is_by_analogy": true}, {"formula": "K3RhBr6", "space_group": "P2_1/c", "share_of_atoms": 0.333, "formation_energy_eV_per_atom": -1.413, "structure_is_by_analogy": true}, {"formula": "KBr", "space_group": "Fm-3m", "share_of_atoms": 0.2, "formation_energy_eV_per_atom": -1.979, "structure_is_from": "the Materials Project"}], "energy_above_that_mixture_meV_per_atom": 43}, "structure": {"cell": {"a": 7.951, "c": 17.479}, "sites": [["K", "6c", 0, 0, 0.2597], ["Tl", "3a", 0, 0, 0], ["Rh", "3b", 0, 0, 0.5], ["Br", "18f", 0.0521, 0.2805, 0.5814]], "relaxed_in": "r²SCAN+rVV10", "before_relaxation": {"source": "a calculated one from the Alexandria database", "space_group": "R-3", "cell": {"a": 8.06, "c": 18.177}, "sites": [["K", "6c", 0, 0, 0.2665], ["Tl", "3a", 0, 0, 0], ["Rh", "3b", 0, 0, 0.5], ["Br", "18f", 0.0505, 0.2787, 0.5796]]}}, "notes_on_the_results": {"notes": ["Through its 6 Br, Tl shares corners with 6 Rh. Through its 6 Br, Rh shares corners with 6 Tl. That count leaves out K.", "No moments survive from a start with parallel spins.", "The band gap is indirect, from the zone-boundary point k = (0, 0.5, 1) to the zone-boundary point k = (0.5, 0, 0.5). The least direct gap lies at a point near k = (0.2, 0.01, 1.25). Here k is in the reciprocal axes of the conventional cell."], "on_the_method": {"known_error": "On compounds with a large volume per atom in our tests, it missed measured formation enthalpies by 0.06 eV per atom and volumes by 1.7% on average. Its competing phases and elements may have used any of our builds. Put on one zero, their energies agreed within 0.13 meV per atom in nine of ten, but about one magnetic run in fifty ended in another state."}}, "run_times": {"relaxation_and_ground_state": ["The learned potential PET-MAD, first guess at the structure, which DFT may not use (10 atoms): 8 s on 4 vCPUs (AMD EPYC).", "Our DFT code, r²SCAN+rVV10 single point, 2 runs (10 atoms, 3×3×3 k-mesh): 6 s and 13 s (spin-polarised) on 4 vCPUs (Intel Xeon).", "Our DFT code, r²SCAN+rVV10 relaxation (10 atoms, 3×3×3 k-mesh, 7 steps): 17 s on 4 vCPUs (Intel Xeon).", "Our DFT code, r²SCAN+rVV10 relaxation (10 atoms, 5×5×5 k-mesh, 2 steps): 7 s on 16 vCPUs (Intel Xeon).", "Our DFT code, r²SCAN+rVV10 single point with band energies, 2 runs (10 atoms, 3×3×3 k-mesh, bands at 48 k-points): 4 to 8 s each on 16 vCPUs (Intel Xeon).", "Our DFT code, r²SCAN+rVV10 single point with band energies (10 atoms, 3×3×3 k-mesh, bands at 15 k-points): 8 s on 4 vCPUs (Intel Xeon).", "Our DFT code, r²SCAN+rVV10+SOC single point with band energies, 2 runs (10 atoms, 3×3×3 k-mesh): 5 s (with a search for the band edges over many further k-points) and 7 s (bands at 11 k-points) on 16 vCPUs (Intel Xeon).", "Together these used 12 vCPU-minutes."]}}